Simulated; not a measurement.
{"formula": "SrPtRuO6", "space_group": "P312", "property": "Bader charges", "method": {"name": "r²SCAN, with Bader's analysis of the density", "program": "our DFT code", "known_error": "In our tests on over 100 crystals, our DFT code's and VASP's mean charges of an element differed by 0.01 e in the median, and by about 0.3 e at most, in perchlorates, where our DFT code's match a calculation with all the electrons."}, "notes": ["A Bader charge is not an oxidation state: in a salt it's usually smaller, and in an alloy it also counts how the atoms share the space.", "Our own script averages the atoms' charges, and gives any maximum of the density on a bond between two like atoms of a non-metal or metalloid to those atoms.", "Electrons between the atoms, as in an electride, count as an atom's unless the density has a maximum there.", "The values leave out spin–orbit coupling.", "The remaining notes are on the crystal's structure and ground state.", "Without a U, r²SCAN can turn an insulating oxide or halide with moments into a metal.", "The magnetic orders were compared without spin–orbit coupling, which is strong on Ru, and can change which is lowest.", "r²SCAN can give a metal moments that are too large, or that the real one lacks, and can choose the wrong order."], "caution": "The crystal's structure or ground state is in some doubt; see the notes after the results.", "structure": {"cell": {"a": 5.238, "c": 5.268}, "sites": [["Sr", "1a", 0, 0, 0], ["Pt", "1d", "1/3", "2/3", 0.5], ["Ru", "1f", "2/3", "1/3", 0.5], ["O", "6l", 0.381, 0.0072, 0.2985]], "relaxed_in": "r²SCAN", "starting_structure": "a calculated one from the Alexandria database"}, "values": {"mean_charges_e": {"Sr": 1.71, "Pt": 1.77, "Ru": 2.17, "O": -0.94}, "mean_basin_volumes_Å3": {"Sr": 17.7, "Pt": 12.3, "Ru": 9.8, "O": 14.2}}, "ground_state": {"method": "r²SCAN", "program": "our DFT code", "energy_above_hull_meV_per_atom": 34, "magnetic_order": "ferromagnetic"}, "notes_on_the_results": {"notes": ["The remaining notes are on the crystal's structure and ground state.", "The Ru ions lie on a symmetry axis and, by a rough count from the net moment, may have their d level partly filled. Uniform strains that split it led to no clearly lower state, but no run started from a Jahn–Teller distortion that alternates from ion to ion. So r²SCAN could have missed a gap that needs such a distortion, or an order of the orbitals or charges."]}, "run_times": {"this_property": ["Our DFT code, r²SCAN single point with Bader charges (9 atoms, 1,536 k-points, spin-polarised): 55 s on 16 vCPUs (AMD EPYC)."]}}